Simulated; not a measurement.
{"what": "One He atom of 25 eV hits bare W(100), along the normal, as an ion from a plasma would", "aimed_at": "point 18 of an evenly scattered sequence", "series": "Other records change one of the energy, the projectile, the angle, the aim and the surface.", "method": "Born–Oppenheimer dynamics on r²SCAN forces from plane-wave PAW DFT in VASP, at a cutoff of 400 eV, with the PAW files W_sv_GW and He_GW, one k-point off Γ, Gaussian smearing of 0.2 eV and no dipole correction. Our script moved the atoms by velocity Verlet, with a varying time step. The slab was relaxed in r²SCAN, to forces of 0.04 eV/Å, and starts at rest, with no thermal or zero-point motion. The He arrives as a neutral atom with 25 eV far from the surface, and stands for an ion that has been neutralised on its way in. The atoms at the slab's back are on weak springs, with friction and a mass of at least 16 daltons, so that they take up the shock as a deep solid would. Atoms over 3.6 Å to the side of the first contact have a weaker friction, which takes up what would have spread sideways, unless the projectile has touched them or they're off their sites. Spin-polarised states are tried as atoms come loose, but only for H and for those with two or more unpaired electrons when free, and not always for fast ones, which can be taken out from 1 Å beyond a bond's length. If a trial's state is lower, and the atom or group that gains the moment is loose, that gets the difference back as motion, having been pulled back by too high a state. Otherwise the difference is lost. Whatever comes clear of the slab is taken out of the cell, and its energy is corrected for the rest of its way by calculating it and the slab apart. The run ends 60 fs after the last atom had 1 eV or was on its way out, or at a limit of time or steps. It goes on for up to 510 fs after the hardest collision while a halogen, or a projectile heavier than He, is driven in and most of the energy is potential, since it may then rebound. If a bond has changed, an atom other than H is over 2 Å from its place, or the slab has gained or lost an atom, it's then relaxed with its back held, which is a sudden quench.", "surface": "The slab was cut from the bulk crystal, with 7 atomic layers. The lowest 2 are held at the bulk's places. The cell is narrower than the usual one, in which the electrons converged too slowly. That should matter little, since He of this energy hardly moves W. For this impact it was thickened by 1.6 Å of its crystal. The cell is W₆₄, over 80 Å², and 11.1 Å thick. Here only 8 atoms count as its back, and the rest are free. In r²SCAN its top layer relaxed into the c(2×2) zigzag, with its atoms 0.28 Å to either side of their ideal places.", "known_errors": "This is one trajectory, and no yield or mean. The first collision changes smoothly with the aim and the energy, but what leaves and what damage stays can change wholly with a shift of a few tenths of an Å, as a real surface's vibrations would bring. The surface is undamaged, where one under a plasma is soon disordered. The electrons stay in their ground state, so an ion's neutralisation energy and any heating of the electrons are left out. Along the part of its path that lies no more than 1 Å outside the slab, Lindhard and Scharff's formula puts the projectile's loss to them at 4.0 eV (16% of its energy), which is only a rough guide for so slow an atom. The usual cells' sizes and frictions were tested with the learned potential NEP89 and a ZBL repulsion, on 780 impacts of Ar at 25 to 75 eV on 13 surfaces, against cells of about 800 to 1,500 atoms, which for the amorphous ones were wider but no deeper. The projectile's fate was the same in 97%, and the energy that it kept differed by a mean 0.4% of the impact's. Where either cell lost an atom off its top, both lost as many in about 70%. The counts of broken bonds differed by 28% of their mean. In r²SCAN this method passed our check against measured scattering and trapping of noble gases on Pt and W, which doesn't test damage or sputtering. For Xe of 4 to 14 eV on Pt(111), the 89 of 96 trajectories that left at the measured angles lost a mean 47% of their energy, against 53% measured at 800 K (Rettner, Barker and Bethune, Phys. Rev. Lett. 67, 2183 (1991), read off a later replot). Their mean error was 11% of the loss, and 34% of its larger changes, of which 94% had the right sign. That met the mark that we had set beforehand. Of He atoms of 8, 15 and 25 eV on W(100), in a narrower cell of 64 atoms with the c(2×2) reconstruction, 0 of 32, 4 of 32, 9 of 32 weren't reflected, which a thin slab and a short run overstate, against 1%, 6%, 20% measured (van Gorkum and Kornelsen, Radiat. Eff. 52, 25 (1980)). That met the mark that we had set beforehand.", "depths": "Depths count down from the host's top, which is the highest atom of its own elements in the slab at rest, outside any loose molecule, and are negative above that. Bonds are judged by distance.", "first_atoms_near_the_line_of_flight_in_r²SCAN": [{"atom": "W", "depth_Å": 0.0, "off_the_line_by_Å": 1.36, "bonded_to": "9 W", "its_shortest_bond_Å": 2.49, "Bader_charge_e": -0.11}, {"atom": "W", "depth_Å": 1.5, "off_the_line_by_Å": 1.23, "bonded_to": "13 W", "its_shortest_bond_Å": 2.49, "Bader_charge_e": 0.07}, {"atom": "W", "depth_Å": 3.1, "off_the_line_by_Å": 1.11, "bonded_to": "14 W", "its_shortest_bond_Å": 2.72, "Bader_charge_e": 0.02}, {"atom": "W", "depth_Å": 4.66, "off_the_line_by_Å": 1.26, "bonded_to": "14 W", "its_shortest_bond_Å": 2.72, "Bader_charge_e": 0.03}], "outcome_in_r²SCAN": "The He goes right through the slab, and keeps 21.70 eV (86.8% of its energy). Nothing else leaves within 133 fs. No bond is left broken or new.", "the_trajectory_in_r²SCAN": {"fs": 133, "steps": 167, "its_closest_approaches_Å": {"W": 1.12}, "what_came_clear": [{"what": "He", "through": "the back", "clear_after_fs": 68, "kinetic_energy_far_away_eV": 21.7, "degrees_from_the_normal": 26, "turned_by_degrees": 26, "cost_of_the_rest_of_its_way_when_taken_out_eV": 0.0}], "greatest_kinetic_energy_of_one_of_the_slab's_atoms_eV": {"W": {"in_the_trajectory": 0.85, "from_a_head-on_collision_of_two_free_atoms": 2.09}}, "where_the_energy_is_at_the_end_eV": {"the_motion_of_all_that_left": 21.7, "the_motion_of_all_that_stayed": 1.76, "potential_energy": 1.05, "taken_up_by_friction": 0.49, "lost_by_the_total's_error": 0.01}, "some_steps": {"columns": ["fs", "the projectile's depth, Å", "its kinetic energy, eV", "its nearest atom, Å", "the slab's kinetic energy, eV", "the potential energy, eV"], "rows": [[0.4, -3.22, 24.96, "W 3.50", 0.0, 0.03], [2.2, -2.57, 24.87, "W 2.91", 0.0, 0.13], [4.1, -1.92, 24.63, "W 2.35", 0.0, 0.37], [6.0, -1.27, 23.9, "W 1.86", 0.0, 1.1], [8.0, -0.62, 21.45, "W 1.50", 0.0, 3.56], [10.0, 0.01, 19.6, "W 1.46", 0.03, 5.39], [12.2, 0.64, 16.68, "W 1.34", 0.08, 8.21], [14.7, 1.18, 12.21, "W 1.20", 0.47, 12.33], [19.1, 1.86, 8.16, "W 1.12", 0.96, 16.01], [27.4, 3.91, 15.76, "W 1.68", 1.67, 7.58], [42.1, 7.72, 13.37, "W 1.34", 1.41, 10.28], [54.6, 10.87, 13.22, "W 1.28", 1.23, 10.6], [67.2, 14.38, 21.7, "W 3.57", 0.77, 2.29], [108.6, null, null, null, 1.63, 1.21]]}}, "the_hardest_collision": {"about": "The step with the greatest force on the projectile, before anything had left. Its potential energy counts from the slab at rest and the projectile far away, and is a single point in each method on r²SCAN's structures. ", "fs": 19.1, "depth_Å": 1.86, "nearest_atom": "W", "distance_Å": 1.12, "r²SCAN_force_eV_per_Å": 52.2, "the_projectile's_kinetic_energy_eV": 8.16, "potential_energy_eV": {"r²SCAN": 16.02, "r²SCAN+rVV10": 15.96, "PBEsol": 15.43, "RPBE": 16.43}, "the_methods'_spread": "1.00 eV, which is 4% of the impact's energy"}, "starting_structure": {"about": "36 atoms at and beneath the first contact, relaxed in r²SCAN. All places are in Cartesian Å, with x and y from the aim, and z from the host's top. The line of flight crosses x = y = 0 at z = 2.00.", "cell": [[0.0, 8.942, 0.0], [-8.942, -4.471, 0.0], [0.0, 0.0, 25.1]], "atoms": ["W 0.37 1.30 0.00", "W -1.84 -1.49 0.00", "W 2.63 -1.49 0.00", "W 0.37 -3.17 0.00", "W -1.84 2.98 0.00", "W 2.63 2.98 0.00", "W -4.10 1.31 0.00", "W 4.84 1.31 0.00", "W 0.38 -1.17 -1.50", "W -1.85 0.99 -1.50", "W 2.62 0.99 -1.50", "W 0.38 3.30 -1.50", "W -1.85 -3.48 -1.50", "W -4.09 -1.17 -1.50", "W 2.62 -3.48 -1.50", "W 4.85 -1.17 -1.50", "W 0.38 1.04 -3.10", "W -1.85 -1.22 -3.10", "W 2.62 -1.22 -3.10", "W 0.38 -3.43 -3.10", "W -1.85 3.25 -3.10", "W 2.62 3.25 -3.10", "W -4.09 1.04 -3.10", "W 4.85 1.04 -3.10", "W 0.39 -1.20 -4.66", "W -1.85 1.03 -4.66", "W 2.63 1.03 -4.66", "W 0.39 3.27 -4.66", "W -1.85 -3.44 -4.66", "W -4.08 -1.20 -4.66", "W 2.63 -3.44 -4.66", "W 4.86 -1.20 -4.66", "W 0.39 1.03 -6.27", "W -1.84 -1.20 -6.27", "W 2.63 -1.20 -6.27", "W 0.39 -3.44 -6.27"]}, "run_times": ["r²SCAN relaxation in VASP, 3 runs (64 atoms): 2,251 to 3,655 s each on 32 vCPUs (AMD EPYC).", "single points of a free atom or molecule in VASP, in several spin states (r²SCAN) (1 atoms): 33 s on 16 vCPUs (AMD EPYC).", "a leg of a r²SCAN trajectory in VASP, 2 runs (65 atoms): 874 to 12,070 s each on 32 vCPUs (AMD EPYC).", "single points in VASP (r²SCAN, r²SCAN+rVV10, PBEsol, RPBE), 2 runs (64 to 65 atoms): 1,081 to 1,292 s each on 32 vCPUs (Intel Xeon).", "single points of a free atom or molecule in VASP, in several spin states (r²SCAN, r²SCAN+rVV10, PBEsol, RPBE) (1 atoms): 79 s on 16 vCPUs (AMD EPYC).", "r²SCAN single point in VASP, with Bader's charges by critic2 (64 atoms): 726 s on 32 vCPUs (Intel Xeon)."]}